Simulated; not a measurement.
{"material": "amorphous P₁₂Se₈₈", "nominal_atomic_percent": {"P": 12.0, "Se": 88.0}, "how_its_cells_were_made": "A learned potential (a NEP) cooled 6 melts of about 100 atoms (starting temperature 1200 K) at 0.7 K/ps, under 0.3 GPa, and another, PET-MAD, annealed them. VASP, in r²SCAN+rVV10 without spin, then relaxed each glass's atoms and volume at 0 K. The melts were cooled under a load, which was chosen to bring six trial glasses near their measured densities. So fast a quench leaves more disorder than a real glass has, and the composition may really crystallise or unmix.", "cell": "Number 3 of 6. One cell's values scatter about the glass's.", "atoms_in_the_cell": {"P": 12, "Se": 88}, "structure": {"method": "A learned potential's quench, last relaxed in r²SCAN+rVV10 by our DFT code.", "cubic_cell_side_angstrom": 14.522, "positions_angstrom": {"P": [[1.79, 11.5, 9.54], [1.87, 13.52, 12.36], [11.6, 9.58, 13.08], [13.7, 13.68, 5.5], [7.52, 13.21, 4.5], [3.96, 2.03, 11.82], [6.02, 10.24, 8.78], [1.88, 13.12, 6.96], [8.61, 11.4, 13.16], [6.38, 0.57, 4.68], [11.87, 6.45, 14.45], [4.14, 12.63, 4.63]], "Se": [[8.17, 5.98, 8.25], [3.89, 13.54, 13.46], [4.87, 11.61, 10.22], [12.6, 1.0, 8.55], [4.46, 5.71, 5.62], [12.28, 13.56, 12.16], [7.11, 7.56, 14.13], [8.86, 2.45, 0.25], [10.33, 13.5, 10.71], [7.07, 13.65, 0.82], [9.29, 2.49, 12.43], [11.67, 11.38, 3.78], [9.27, 8.77, 7.38], [9.1, 2.28, 9.07], [1.18, 2.07, 2.61], [13.61, 10.53, 4.79], [7.34, 3.71, 11.8], [2.22, 4.65, 13.61], [8.3, 8.17, 5.3], [7.63, 3.68, 5.39], [10.05, 10.3, 0.05], [8.69, 13.16, 2.55], [1.61, 12.86, 1.58], [0.96, 0.49, 6.02], [14.32, 10.61, 8.85], [9.97, 7.09, 4.06], [0.46, 13.73, 14.07], [3.39, 11.83, 0.46], [4.14, 13.48, 6.75], [1.68, 13.76, 9.19], [2.48, 3.79, 3.53], [10.13, 8.06, 12.22], [10.93, 2.36, 7.63], [5.59, 3.7, 6.41], [5.45, 5.54, 2.45], [10.45, 10.78, 7.27], [9.38, 13.76, 5.65], [1.52, 3.68, 6.88], [1.11, 7.5, 4.22], [6.2, 6.51, 9.44], [13.42, 6.06, 7.34], [2.21, 11.84, 4.2], [6.64, 5.36, 0.28], [9.66, 11.29, 11.1], [5.75, 2.55, 13.13], [12.06, 1.07, 13.23], [0.91, 8.55, 8.12], [5.77, 8.53, 1.98], [2.78, 2.3, 13.75], [14.52, 4.33, 8.52], [2.12, 8.98, 0.9], [1.49, 11.36, 11.81], [10.36, 5.06, 5.28], [2.93, 5.61, 7.33], [5.73, 10.91, 4.48], [8.63, 13.7, 13.63], [12.5, 5.74, 2.04], [13.6, 6.0, 13.01], [6.49, 13.2, 10.78], [4.67, 3.3, 2.77], [12.08, 12.37, 1.72], [12.55, 13.45, 7.46], [3.57, 3.88, 10.56], [7.34, 1.08, 7.91], [12.69, 4.9, 5.41], [8.9, 4.64, 0.96], [1.42, 6.97, 1.97], [6.71, 10.53, 13.35], [6.45, 8.6, 10.44], [3.92, 5.48, 12.28], [4.39, 9.33, 7.58], [9.87, 5.45, 9.79], [13.24, 14.41, 2.3], [2.89, 8.44, 9.27], [12.7, 8.52, 0.36], [13.64, 2.37, 11.95], [8.89, 12.55, 7.6], [11.14, 7.38, 10.14], [7.55, 2.09, 3.52], [14.48, 2.91, 0.77], [5.88, 0.66, 9.67], [12.37, 0.61, 4.33], [12.68, 4.44, 11.5], [4.66, 14.42, 3.27], [13.4, 8.17, 4.49], [12.33, 3.46, 1.57], [4.4, 9.05, 3.85], [4.2, 8.32, 0.1]]}}, "density": {"method": "The volume that VASP's r²SCAN+rVV10 gave after the learned potential's quench.", "known_error": "It was about 4% under the measured density in 32 chalcogenide glasses and films.", "g_per_cm3": 3.97}, "thermal_conductivity": {"method": "Calculated by the harmonic theory of Allen and Feldman, in r²SCAN+rVV10 without spin, by our plane-wave PAW DFT code. That relaxed the cell's atoms again at its volume, to 0.003 eV/Å, and found its force constants by perturbation theory, at 300 eV and Γ. They were interpolated to 4×4×4 wavevectors, with the long-ranged forces of the Born charges. A mode's diffusivity sums its couplings to the others by the heat flux, and we gave that sum's delta function a Gaussian's standard deviation of 0.37 meV, which is four spacings of the lower half of the modes. The modes have Bose–Einstein statistics, and the structure is frozen at every temperature. Anharmonicity, the long free paths of sound waves, any electrons' heat and a film's interfaces are left out.", "known_error": "It usually reads low, and it failed its check on changes. For about 35 chalcogenide glasses and films at room temperature, it gave a median of about 0.75 of the measured value, and 0.6 to 1.15 for eight in ten. Most bulk selenides read about 0.7, as did Ge₂Sb₂Te₅, the best-measured film, while one laboratory's films and two Te-rich glasses mostly read high. It followed the changes among bulk Ge–Ga–Se glasses, but among like tellurides it did worse than assuming none. Other temperatures are unchecked, and many such glasses soften or crystallise below 600 K.", "cautions": ["Some of these results are doubtful; see the notes after them."], "at_300_k_w_per_m_k": 0.125, "along_x_y_and_z_at_300_k_w_per_m_k": [0.133, 0.133, 0.11], "by_temperature_w_per_m_k": {"100 K": 0.117, "150 K": 0.122, "200 K": 0.124, "250 K": 0.125, "300 K": 0.125, "400 K": 0.126, "500 K": 0.126, "600 K": 0.126}, "notes_on_the_results": {"cautions": ["In this cell, some interpolated modes away from Γ are imaginary, and are left out."]}}, "dielectric_response": {"method": "Perturbation theory in r²SCAN+rVV10 by our DFT code, on one shifted k-point, with the ions' part from the harmonic modes at Γ. One soft mode can dominate that part in a cell.", "known_error": "These weren't checked against measurements, and defect levels in a quenched cell's gap can inflate them. In 99 chalcogenide cells the electronic constant was a median 6% above that of a method in VASP, and the static one 9%. In this cell, the program warned that the k-points may be too few for this response.", "electronic_dielectric_constant": 7.5, "static_dielectric_constant": 9.44, "mean_born_charges_e": {"P": 1.27, "Se": -0.17}}, "run_times": ["r²SCAN+rVV10 relaxation, perturbation theory with a field and Allen–Feldman sums in our DFT code (100 atoms): 979 s on 16 vCPUs (AMD EPYC)."]}